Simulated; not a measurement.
{"formula": "RbMgPO4", "space_group": "Pna2_1", "property": "orbital make-up of the electronic states", "method": {"name": "r²SCAN, with Löwdin's projections of the states", "program": "our DFT code", "known_error": "In our tests on 61 crystals, our DFT code and VASP agreed within 0.05 eV on a centre and 1 point on a share nine times in ten, but another choice of orbitals often changes a share by 10 to 60% of itself, and typically moves a centre by 0.1 eV, or by 0.3 for an early metal's d and 0.7 for a metal's p."}, "notes": ["Our DFT code projects the states on free atoms' orbitals, made orthogonal by Löwdin's method, and our own script averages over energy, so counts and shares are approximate.", "A shell's centre is the mean energy of the middle 80% of its filled states, over all its element's atoms, and its marks are the means around their 10% and 90% points. Its count includes its share of the bonds, so a formally empty shell has one too.", "What a shell has below the lowest energy that is counted, as in the 2s bands of N, O and F, is left out, so its count can be short.", "Energies are from the valence-band top, and states are counted down to −12 eV, or −17 for Rb 4p. A shell may have gaps between its marks, so its centre is a mean and needn't be a level. Weight in a distant band can pull a mark far out, and the centre too.", "The shares of the highest filled and the lowest empty state are means over any states that are degenerate with them. Those within 0.3 eV can differ, since a flatter band nearby can outweigh that state.", "These states are calculated without spin–orbit coupling, which would split Rb 4p.", "The remaining notes are on the crystal's structure and ground state.", "The gap in r²SCAN is typically 20 to 30% too narrow, by our tests."], "caution": "Some of these results are doubtful; see the notes after them.", "values": {"filled_shells": {"Rb 4p": {"electrons_per_atom": 6.0, "centre_eV": -8.74, "lower_mark_eV": -8.8, "upper_mark_eV": -8.6}, "P 3p": {"electrons_per_atom": 1.0, "centre_eV": -4.62, "lower_mark_eV": -5.3, "upper_mark_eV": -2.4}, "O 2p": {"electrons_per_atom": 5.2, "centre_eV": -2.32, "lower_mark_eV": -5.6, "upper_mark_eV": -0.3}}, "shares_within_0.3_eV_of_the_valence_band_top_percent": {"O 2p": 99, "the rest": 1}, "shares_within_0.3_eV_of_the_conduction_band_bottom_percent": {"O 2p": 2, "the rest": 98}, "shares_of_the_highest_filled_state_percent": {"O 2p": 99, "the rest": 1}, "shares_of_the_lowest_empty_state_percent": {"the rest": 100}}, "structure": {"cell": {"a": 8.83, "b": 9.331, "c": 5.402}, "sites": [["Rb", "4a", 0.0032, 0.2172, 0], ["Mg", "4a", 0.1858, 0.5805, 0.0164], ["P", "4a", 0.2031, 0.4156, 0.5168], ["O", "4a", 0.0299, 0.4172, 0.5106], ["O", "4a", 0.235, 0.9417, 0.7533], ["O", "4a", 0.2431, 0.77, 0.1168], ["O", "4a", 0.2383, 0.0348, 0.1903]], "relaxed_in": "r²SCAN", "starting_structure": "a calculated one from the Materials Project"}, "ground_state": {"method": "r²SCAN", "program": "our DFT code", "energy_above_hull_meV_per_atom": 0, "magnetic_order": "none"}, "notes_on_the_results": {"notes": ["The highest energy at which Rb 4p holds most of the states is −8.57 eV, and the next band begins 0.80 eV above that.", "The rest of the states lies in shells that aren't named, such as most elements' outer s, or in no orbital, as between the atoms. At the conduction-band bottom it is so large that the named shells are a poor description. Most metals' empty p shells aren't projected on, so their neighbours' counts and shares take in part of that weight."]}, "run_times": {"this_property": ["Our DFT code, r²SCAN single point with density of states (28 atoms, 45 k-points, 420-point k-mesh for the density of states): 89 s on 16 vCPUs (AMD EPYC)."]}}